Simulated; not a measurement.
{"formula": "Y2Ru2Si2C", "space_group": "C2/m", "property": "plasma frequency and Fermi velocity", "method": {"name": "r²SCAN", "program": "The DFT code and BoltzTraP2 26.3.1", "known_error": "In our tests on 28 metals, its plasma frequencies missed the measured ones by 13% in the median and were mostly too high, most of all in the magnets Fe and FeSn, at 1.7 and 2.6 times the measured."}, "notes": ["BoltzTraP2 interpolated the bands from 485 irreducible k-points. The sums over the Fermi surface are at 300 K, without spin–orbit coupling. The plasma frequency is Drude's, unscreened. All electrons are taken to have one mean free path λ, which isn't calculated. Correlations that make electrons heavier are left out."], "structure": {"cell": {"a": 10.899, "b": 4.033, "c": 6.868, "beta": 128.9}, "sites": [["Y", "4i", 0.4371, 0, 0.1711], ["Ru", "4i", 0.2048, 0, 0.3085], ["Si", "4i", 0.1545, 0, 0.6058], ["C", "2a", 0, 0, 0]], "relaxed_in": "r²SCAN", "starting_structure": "a calculated one, made by putting other elements into a structure from the Materials Project or the Crystallography Open Database and relaxing it with the learned potential PET-OMat"}, "values": {"plasma_frequency_eV": 2.81, "rms_fermi_velocity_1e5_m_per_s": 3.54, "resistivity_times_mean_free_path_1e-16_ohm_m2": 24.7, "lowest_plasma_frequency_eV": 2.52, "highest_plasma_frequency_eV": 3.18, "resistivity_times_mean_free_path_along_best_axis_1e-16_ohm_m2": 20.1, "resistivity_times_mean_free_path_along_worst_axis_1e-16_ohm_m2": 30.8}, "ground_state": {"method": "r²SCAN", "program": "dft", "energy_above_hull_meV_per_atom": 0, "magnetic_order": "none"}, "notes_on_the_results": {"notes": ["The plasma frequency is 3.18 eV along b, 2.68 at 14° from the normal to the bc plane and 2.52 at 14° from c, with a root mean square of 2.81. On their own k-mesh, these sums have 0.40 states per eV and atom at the Fermi level.", "The resistivity times λ is 20.1 × 10⁻¹⁶ Ω m² along b, 25.6 at 8° from c and 30.8 at 8° from the normal to the bc plane, with a harmonic mean of 24.7."]}, "run_times": {"this_property": ["r²SCAN single point with band energies, 3 runs (7 atoms, 360 k-points): from 12 s (bands at 186 k-points) to 12 s (bands at 320 k-points) on 16 vCPUs (AMD EPYC), summing to 36 s.", "BoltzTraP2, band interpolation and Boltzmann transport, 2 runs (7 atoms, 4 bands): 4 s (186 irreducible k-points) and 4 s (485 irreducible k-points) on 4 vCPUs (AMD EPYC).", "Together these used 10 vCPU-minutes."]}}